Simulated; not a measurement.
{"material": "amorphous Si₈₇Al₁₃ oxynitride with 22% N", "family": "silicate glasses and oxynitrides", "design": {"base": "Si", "second": "Al", "second_percent": 13, "third": null, "third_percent": 0, "fourth": null, "fourth_percent": 0, "nitrogen": 22}, "nominal_atomic_percent": {"Al": 4.74, "N": 13.98, "O": 49.57, "Si": 31.71}, "method": "One cell of this glass, which learned potentials quenched from the melt and DFT then relaxed. One cell's values scatter about the glass's. Springs kept the hot anions from pairing. So fast a quench leaves more disorder than a real glass has, and the composition may really crystallise or unmix. VASP then calculated the cells in r²SCAN+rVV10 at one k-point, without spin. A cell counts as relaxed if no force is over 0.15 eV/Å. A learned potential proposes how the ions follow a strain or a field, and directions in which it slides are pinned. That can leave one cell's modulus a fifth too high. The moduli are Voigt's averages, an upper bound. Neighbours are counted within 1.32 times the cation's usual distance to its three nearest anions, and their means are over the cations. The mean bond length averages each kind of bond's median. The formation energy is from the elements' crystals and molecules, whose runs had their own cutoff and k-meshes, with no correction. The electrons' responses are plain r²SCAN's. The spectrum is of independent electrons on a finer mesh, with the empty bands raised by HSE06's shift. Tauc's line is fitted where α is 30,000 to 200,000 per cm, and no gap is given where it ends well below the cells' lowest transitions. The index is at 633 nm, from ε∞ in a finite field, with that spectrum's dispersion.", "check_against_measurements": {"summary": "Against measurements on dense films and bulk glasses of oxides and oxynitrides, this method's mean error, and its root-mean-square error in a change, were: density 1% low and 5% (45 cases); Young's modulus 18% low and 21% (29 cases); index 1% high and 3% (34 cases); dielectric constant κ 3% low and 37% (76 cases); Tauc gap 13% low and 23% (31 cases, and 1 with no value). Over amorphous materials of all sorts, they were 1% high and 2% for 50 bond lengths, and 1% high and 13% for 53 coordination numbers. No formation energy or thermal conductivity was compared.", "properties": {"density": {"bar": "met", "least_change_taken_as_resolved": "12%"}, "Young's modulus": {"bar": "missed, with an error in a change of 21% (23% among films), against a bar of 11% and 64% for predicting no change", "least_change_taken_as_resolved": "26%"}, "refractive index": {"bar": "missed, with an error in a change of 4.1% among films, against a bar of 3.5% and 19% for predicting no change", "least_change_taken_as_resolved": "7%"}, "dielectric constant κ": {"bar": "missed, with an error in a change of 37% (45% among films), against a bar of 15% and 90% for predicting no change", "least_change_taken_as_resolved": "45%"}, "Tauc gap": {"bar": "missed, with an error in a change of 23%, against a bar of 9% and 39% for predicting no change", "least_change_taken_as_resolved": "26%"}, "mean bond length": {"bar": "missed, with an error in a change of 2.7% among films, against a bar of 2% and 22% for predicting no change", "least_change_taken_as_resolved": "4%"}, "mean coordination number": {"bar": "missed, with an error in a change of 13% (15% among films), against a bar of 10% and 69% for predicting no change", "least_change_taken_as_resolved": "17%"}}}, "atoms_in_the_cell": {"Al": 5, "N": 15, "O": 51, "Si": 33}, "density_g_per_cm3": 2.586, "youngs_modulus_gpa": 129.419, "mean_coordination": 3.947, "mean_bond_length_angstrom": 1.665, "formation_energy_ev_per_atom": -2.465, "static_dielectric_constant": 5.378, "refractive_index": 1.641, "tauc_gap_ev": 4.299, "bulk_modulus_gpa": 87.393, "shear_modulus_gpa": 51.636, "electronic_dielectric_constant": 2.646, "hse06_gap_between_levels_at_gamma_ev": 4.492, "failures": [], "structure_from_the_learned_potential": {"cubic_cell_side_angstrom": 11.031, "positions_angstrom": {"Al": [[0.399, 10.98, 2.762], [6.32, 9.262, 5.858], [2.273, 4.261, 2.866], [1.435, 0.699, 5.66], [10.712, 0.838, 8.07]], "N": [[1.365, 0.642, 1.231], [0.569, 6.407, 9.239], [9.493, 2.127, 7.583], [5.015, 4.363, 3.51], [5.523, 3.376, 0.813], [7.773, 3.112, 9.991], [8.813, 2.392, 4.455], [4.984, 4.798, 6.331], [2.364, 4.121, 4.684], [9.425, 4.828, 8.212], [0.759, 7.444, 1.116], [0.394, 2.265, 5.646], [5.428, 7.746, 6.54], [5.408, 10.356, 4.727], [3.239, 0.709, 6.156]], "O": [[2.209, 8.04, 3.323], [4.976, 2.232, 7.495], [8.57, 0.654, 10.38], [8.186, 9.121, 10.249], [7.471, 0.132, 3.301], [6.888, 5.863, 2.017], [3.683, 0.38, 8.935], [0.982, 3.351, 1.877], [10.072, 2.602, 0.279], [3.629, 6.444, 4.826], [8.671, 7.454, 8.392], [10.681, 5.16, 0.444], [5.065, 10.3, 2.133], [9.453, 0.264, 5.732], [5.144, 10.046, 7.164], [3.659, 8.037, 1.227], [6.231, 6.56, 4.505], [2.496, 2.478, 8.095], [0.716, 1.12, 9.596], [10.674, 9.492, 2.361], [10.439, 7.275, 3.712], [0.77, 11.025, 7.113], [8.979, 7.541, 1.594], [0.883, 4.725, 6.967], [7.529, 6.636, 10.65], [2.477, 2.623, 10.785], [3.139, 9.044, 5.572], [4.705, 9.835, 10.727], [7.305, 5.898, 6.893], [7.834, 4.758, 4.168], [10.601, 4.526, 4.67], [9.507, 4.096, 2.402], [9.538, 10.383, 8.258], [10.032, 0.954, 2.647], [2.058, 9.903, 10.322], [1.25, 7.182, 5.586], [3.601, 8.68, 8.669], [7.933, 2.002, 1.636], [2.564, 5.71, 2.008], [7.914, 9.303, 6.406], [6.119, 8.182, 9.05], [9.737, 6.541, 6.152], [7.205, 3.423, 7.36], [0.558, 3.697, 9.324], [10.594, 10.127, 10.651], [10.449, 8.955, 5.909], [5.449, 4.218, 9.112], [3.235, 2.793, 2.222], [1.423, 0.012, 4.098], [5.385, 1.665, 3.082], [6.339, 8.278, 1.243]], "Si": [[10.723, 7.486, 5.302], [0.138, 4.994, 8.401], [6.488, 5.338, 3.486], [0.945, 10.937, 10.804], [4.957, 3.037, 2.334], [8.528, 3.334, 8.296], [3.511, 9.974, 9.655], [8.558, 1.326, 3.052], [1.626, 2.545, 9.42], [6.198, 3.615, 10.417], [8.793, 6.179, 7.39], [9.182, 10.29, 9.9], [10.444, 7.958, 2.225], [7.465, 7.112, 1.185], [9.752, 1.867, 5.828], [5.956, 6.255, 6.094], [2.049, 2.147, 1.239], [2.6, 7.698, 4.864], [4.928, 9.072, 1.108], [0.849, 3.888, 5.555], [5.827, 0.106, 3.302], [8.532, 2.071, 0.133], [10.523, 3.801, 1.239], [3.922, 4.823, 4.927], [0.391, 6.431, 10.834], [5.018, 8.531, 7.922], [3.622, 1.372, 7.636], [7.596, 7.802, 9.524], [4.077, 10.362, 5.773], [9.364, 9.924, 6.555], [9.222, 3.978, 3.992], [5.622, 3.701, 7.521], [2.352, 7.311, 1.891]]}}, "structure_relaxed_by_dft": {"cubic_cell_side_angstrom": 11.026, "positions_angstrom": {"Al": [[0.402, 10.978, 2.77], [6.311, 9.261, 5.864], [2.269, 4.26, 2.86], [1.429, 0.688, 5.667], [10.705, 0.827, 8.082]], "N": [[1.368, 0.642, 1.239], [0.583, 6.396, 9.22], [9.488, 2.113, 7.586], [5.017, 4.367, 3.506], [5.51, 3.387, 0.81], [7.767, 3.117, 9.988], [8.812, 2.403, 4.454], [4.985, 4.795, 6.326], [2.369, 4.109, 4.677], [9.421, 4.821, 8.189], [0.771, 7.433, 1.113], [0.391, 2.256, 5.634], [5.412, 7.745, 6.541], [5.407, 10.361, 4.732], [3.231, 0.714, 6.164]], "O": [[2.207, 8.037, 3.323], [4.979, 2.232, 7.513], [8.553, 0.659, 10.372], [8.169, 9.117, 10.246], [7.475, 0.13, 3.303], [6.908, 5.856, 2.022], [3.67, 0.382, 8.942], [0.977, 3.353, 1.873], [10.067, 2.599, 0.276], [3.627, 6.443, 4.832], [8.675, 7.45, 8.387], [10.678, 5.162, 0.436], [5.079, 10.291, 2.138], [9.44, 0.265, 5.725], [5.147, 10.041, 7.164], [3.674, 8.031, 1.232], [6.22, 6.569, 4.502], [2.491, 2.481, 8.093], [0.717, 1.115, 9.596], [10.691, 9.49, 2.347], [10.431, 7.275, 3.707], [0.753, 11.009, 7.112], [8.994, 7.538, 1.574], [0.888, 4.711, 6.957], [7.535, 6.616, 10.64], [2.464, 2.637, 10.784], [3.134, 9.044, 5.573], [4.707, 9.832, 10.724], [7.295, 5.902, 6.889], [7.84, 4.776, 4.183], [10.607, 4.526, 4.66], [9.497, 4.109, 2.395], [9.525, 10.378, 8.26], [10.033, 0.954, 2.655], [2.056, 9.895, 10.334], [1.246, 7.18, 5.584], [3.592, 8.674, 8.669], [7.93, 2.006, 1.641], [2.571, 5.707, 2.009], [7.905, 9.304, 6.412], [6.109, 8.158, 9.054], [9.732, 6.536, 6.145], [7.208, 3.42, 7.349], [0.539, 3.685, 9.309], [10.579, 10.129, 10.651], [10.434, 8.951, 5.898], [5.455, 4.24, 9.099], [3.232, 2.795, 2.221], [1.426, 0.006, 4.105], [5.382, 1.665, 3.082], [6.354, 8.269, 1.241]], "Si": [[10.716, 7.482, 5.297], [0.136, 4.986, 8.385], [6.49, 5.341, 3.489], [0.941, 10.929, 10.813], [4.958, 3.04, 2.334], [8.528, 3.328, 8.292], [3.506, 9.968, 9.657], [8.557, 1.33, 3.058], [1.618, 2.547, 9.417], [6.188, 3.624, 10.41], [8.787, 6.174, 7.381], [9.165, 10.286, 9.902], [10.454, 7.952, 2.215], [7.477, 7.1, 1.179], [9.745, 1.868, 5.827], [5.945, 6.259, 6.094], [2.049, 2.149, 1.243], [2.597, 7.698, 4.864], [4.943, 9.066, 1.109], [0.857, 3.876, 5.544], [5.831, 0.108, 3.308], [8.52, 2.076, 0.133], [10.515, 3.804, 1.233], [3.922, 4.822, 4.924], [0.403, 6.427, 10.816], [5.013, 8.528, 7.925], [3.621, 1.376, 7.642], [7.593, 7.791, 9.518], [4.07, 10.368, 5.769], [9.358, 9.924, 6.555], [9.222, 3.988, 3.987], [5.626, 3.702, 7.514], [2.361, 7.31, 1.89]]}}, "run_times": ["melt and quench on the learned potential PET-MAD-S 1.6 (with VASP's single points, to correct its pressure), 6 runs (96 to 104 atoms): 5,469 to 7,789 s each on 4 vCPUs (AMD EPYC).", "r²SCAN+rVV10 relaxation in VASP, 6 runs (96 to 104 atoms): 220 to 524 s each on 16 vCPUs (AMD EPYC, Intel Xeon).", "r²SCAN response to a field in VASP, 4 runs (96 to 104 atoms): 1,194 to 2,447 s each on 16 vCPUs (AMD EPYC, Intel Xeon).", "r²SCAN+rVV10 force constants in VASP, 4 runs (96 to 104 atoms): 389 to 604 s each on 16 vCPUs (AMD EPYC, Intel Xeon).", "r²SCAN+rVV10 elastic constants in VASP, 6 runs (96 to 104 atoms): 537 to 1,073 s each on 16 vCPUs (AMD EPYC, Intel Xeon).", "HSE06 levels in VASP, 4 runs (96 to 104 atoms): 106 to 133 s each on 16 vCPUs (AMD EPYC).", "r²SCAN optical spectrum in VASP, 4 runs (96 to 104 atoms): 468 to 607 s each on 16 vCPUs (AMD EPYC, Intel Xeon).", "r²SCAN response to a field in VASP (again, by damped steps, as the Born charges had missed their sum rule), 2 runs (96 to 104 atoms): 1,887 to 3,807 s each on 16 vCPUs (AMD EPYC)."]}